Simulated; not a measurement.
{"formula": "Pt5CuSi", "space_group": "P4/mmm", "property": "optical response and colour of a metal", "method": {"name": "r²SCAN", "program": "dft", "known_error": "In our tests on 21 metals, its reflectance near 633 nm missed the measured one by 4 percentage points in the median, but by 19 to 28 in copper, TiN and AuAl₂, and in an earlier test by 38 in VN."}, "notes": ["The spectrum is that of independent particles, without local fields or spin–orbit coupling. The free electrons' damping isn't calculated, but taken as 0.1 eV. The transitions between bands are smeared by 0.1 eV, and their lifetimes, which would smooth peaks and dips, are left out.", "A reflectance is a flat surface's at normal incidence, and the colour is that of its mirror reflection in daylight. They and ε are means over polarisations. The film is free-standing and has that mean ε, and the sunlight is AM1.5G. The sphere is far smaller than the wavelength, and a value for a range is a mean over photon energy.", "The lowest plasmon is taken as the first energy at which ε₁ rises through zero with an ε₂ under 2, or under 5 if that zero is sharp. The strongest peak of energy loss can lie far higher. Over 8 eV ε₁ often grazes zero, so the plasmon can be many eV wide, and another zero could have counted. Its energy hasn't been tested against measurement."], "values": {"unscreened_plasma_energy_of_free_electrons_eV": 6.0, "polarisation_of_plasmon_and_onset": "none, as they are those of the mean ε", "lowest_plasmon_eV": 22.83, "interband_onset_eV": null, "reflectance_percent": {"450 nm": 57, "550 nm": 63, "633 nm": 65, "650 nm": 65}, "permittivity_at_633_nm": {"ε1": -9.9, "ε2": 21}, "interband_ε2": {"0.5 eV": 95, "0.75 eV": 46, "1 eV": 35, "1.25 eV": 29, "1.5 eV": 26, "2 eV": 20, "3 eV": 12, "5 eV": 5.8}, "plasmonic_quality_−ε1/ε2_at_633_nm": 0.47, "colour_CIELAB": {"L*": 83, "a*": -1, "b*": 5, "C*": 5}, "sunlight_absorbed_by_an_opaque_piece_percent": 31, "daylight_through_a_10_nm_film_percent": 23, "width_of_hyperbolic_range_eV": 0.0, "absorption_of_a_small_sphere_in_water_um2_per_um3": {"400 to 700 nm": 17, "700 to 1350 nm": 4.1}, "mean_interband_ε2_from_800_to_2500_nm": 41}, "structure": {"cell": {"a": 3.875, "c": 6.978}, "sites": [["Pt", "1a", 0, 0, 0], ["Pt", "4i", 0, 0.5, 0.2873], ["Cu", "1c", 0.5, 0.5, 0], ["Si", "1b", 0, 0, 0.5]], "relaxed_in": "r²SCAN", "starting_structure": "a calculated one from the Alexandria database"}, "ground_state": {"method": "r²SCAN", "program": "dft", "energy_above_hull_meV_per_atom": 52, "magnetic_order": "none"}, "notes_on_the_results": {"notes": ["The mean ε₁ first rises through zero at 6.17 eV, but with an ε₂ of 4.8 that is too damped to count as a plasmon. With such a loss a zero counts only if its width is under a fifth of its energy, and this one's width is 4.92 eV. The lowest zero that is sharp, or has little loss, is the plasmon at 22.83 eV.", "The mean ε₂ of the transitions between bands is already over 1 at 0.3 eV, the lowest energy that is looked at, so no onset is given. A clear window, in which it stays under 1 just above the plasmon, is looked for only where the plasmon lies under 5 eV.", "At 633 nm, depending on the polarisation, it reflects 66% across c and 63% along c, a contrast of 3 points.", "The absorption of a small sphere of it in water has no strong, clear peak between 0.5 and 5 eV, but rises to 81 μm² per μm³ by 5 eV. The sphere's plasmon needs ε₁ near −3.5 and a small ε₂.", "From 7.69 eV to 8 eV, the highest that is looked at, ε₁ is negative for one polarisation and positive for another, and that is the widest of several such stretches. But to count as hyperbolic it has to be larger in size than ε₂ in both, and no such range is 0.05 eV wide. Within that stretch it comes nearest at 7.88 eV, where ε is −0.18 + 4.5i across c and 0.82 + 5.3i along c."]}, "run_times": {"this_property": ["r²SCAN single point with independent-particle optics (7 atoms, 576 k-points, 116 bands, k·p interpolation between the k-points): 1.9 min on 4 vCPUs (Intel Xeon)."]}}